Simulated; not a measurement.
{"formula": "BiSn4S7", "space_group": "Cm", "property": "plasma frequency and Fermi velocity", "method": {"name": "r²SCAN+rVV10", "program": "The DFT code and BoltzTraP2 26.3.1", "known_error": "In our tests on 28 metals, its plasma frequencies missed the measured ones by 13% in the median and were mostly too high, most of all in the magnets Fe and FeSn, at 1.7 and 2.6 times the measured."}, "notes": ["BoltzTraP2 interpolated the bands from 514 irreducible k-points. The sums over the Fermi surface are at 300 K, without spin–orbit coupling. The plasma frequency is Drude's, unscreened. All electrons are taken to have one mean free path λ, which isn't calculated. Correlations that make electrons heavier are left out."], "values": {"plasma_frequency_eV": 1.26, "rms_fermi_velocity_1e5_m_per_s": 2.1, "resistivity_times_mean_free_path_1e-16_ohm_m2": 69.6, "lowest_plasma_frequency_eV": 0.77, "highest_plasma_frequency_eV": 1.59, "resistivity_times_mean_free_path_along_best_axis_1e-16_ohm_m2": 51.4, "resistivity_times_mean_free_path_along_worst_axis_1e-16_ohm_m2": 152}, "structure": {"cell": {"a": 12.452, "b": 3.951, "c": 12.224, "beta": 104.41}, "sites": [["Bi", "2a", 0, 0, 0], ["Sn", "2a", 0.138, 0, 0.4342], ["Sn", "2a", 0.2448, 0, 0.8559], ["Sn", "2a", 0.4763, 0, 0.6258], ["Sn", "2a", 0.8125, 0, 0.2689], ["S", "2a", 0.1273, 0, 0.6422], ["S", "2a", 0.1587, 0, 0.2338], ["S", "2a", 0.3759, 0, 0.0598], ["S", "2a", 0.4925, 0, 0.4059], ["S", "2a", 0.6179, 0, 0.8986], ["S", "2a", 0.7837, 0, 0.4767], ["S", "2a", 0.8601, 0, 0.7974]], "relaxed_in": "r²SCAN+rVV10", "starting_structure": "a calculated one from the Alexandria database"}, "ground_state": {"method": "r²SCAN+rVV10", "program": "dft", "energy_above_hull_meV_per_atom": 54, "magnetic_order": "none"}, "notes_on_the_results": {"notes": ["The plasma frequency is 1.59 eV along b, 1.29 at 5° from a and 0.77 at 5° from the normal to the ab plane, with a root mean square of 1.26. On their own k-mesh, these sums have 0.33 states per eV and atom at the Fermi level.", "The resistivity times λ is 51.4 × 10⁻¹⁶ Ω m² along b, 58.7 at 4° from a and 152 at 4° from the normal to the ab plane, with a harmonic mean of 69.6."]}, "run_times": {"this_property": ["r²SCAN+rVV10 single point with band energies, 5 runs (12 atoms, 160 k-points): from 13 s (bands at 69 k-points) to 45 s (bands at 320 k-points) on 16 vCPUs (AMD EPYC), summing to 2.7 min.", "BoltzTraP2, band interpolation and Boltzmann transport, 3 runs (12 atoms, 2 bands): from 2 s (69 irreducible k-points) to 3 s (514 irreducible k-points) on 4 vCPUs, summing to 7 s.", "Together these used 43 vCPU-minutes."]}}